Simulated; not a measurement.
{"material": "amorphous SiO₂/largely crystalline HfO₂ with an oxide layer of 75% Nb and 25% Sn", "family": "dipole layers between amorphous silica and largely crystalline hafnia", "design": {"dopant": "Nb", "codopant": "Sn", "share": 25}, "added_cations_1e14_per_cm2": {"Nb": 5.44, "Sn": 1.81}, "method": "Learned potentials made this structure. NEP89 quenched the two films, and PET-MAD relaxed them, and then, with every mass set to 25 u, melted the middle of the stack at 5000 K, held it at 3200 K for 4.5 ps, cooled it to 1400 K in 9 ps and then to 100 K, and relaxed it. r²SCAN at 500 eV (PAW, Γ point, dipole correction) then relaxed it for up to 12 steps, towards 0.12 eV/Å. Atoms tagged 0 stayed where the potentials put them, and those tagged 2 moved as one body. The undoped stacks' and crystalline oxides' values were calculated beforehand in the DFT code, with the same PAW files. A threshold shift is the vacuum step of a blank, which is the same stack with a layer of HfO₂, less this stack's.", "check_against_measurements": "This method missed its check: for six elements, differences between mean shifts were 0.32 V off, where 0.25 was allowed and predicting no change gives 0.44. That supports a large change's direction, and not its size. The other quantities are unchecked. No measured shift was compared for Nb. No measured shift was compared for Sn.", "limits": "There is no silicon channel, gate metal or fixed charge, and the layer was put at the interface by hand. The potentials have no explicit long-range electrostatics. PET-MAD's energies favour large dipoles more than r²SCAN's do, so it probably exaggerates differences between layers. The slab's free faces can set its gap. The melt's height is fixed by an assumed volume for each oxide, which the added thickness mostly repeats.", "note": "This is one small glass. Its step scatters from glass to glass by 0.6 to 1.2 V, depending on the layer, so only the mean of many is a prediction. A state's shares are as the DFT code divides it among the atoms, and another division would give other shares.", "zero_of_the_shifts": "The blank only adds HfO₂ to HfO₂, which should shift nothing, yet its vacuum step lies 0.26 ± 0.05 V from that of the stack with no layer, for an unknown cause. So the zero of these shifts is unsure by about that much, and those from the blank were mostly more negative than the measured ones. This layer's mean shift is negative from the blank and positive from the stack with no layer, so the calculation doesn't show which way it moves a threshold.", "threshold_shift_of_all_cells_V": {"mean": -0.261, "standard_error": 0.077, "cells": 123, "mean_from_the_stack_with_no_layer": 0.012}, "r2SCAN": {"vacuum_step_hafnia_less_silica_eV": -2.782, "slab_gap_eV": 2.603, "highest_filled_state_shares": {"O": 0.96, "Si": 0.02, "Hf": 0.0, "Sn": 0.01, "Nb": 0.01}, "lowest_empty_state_shares": {"O": 0.32, "Si": 0.0, "Hf": 0.04, "Sn": 0.03, "Nb": 0.61}, "threshold_shift_V": 0.838, "largest_force_left_eV_per_angstrom": 0.102, "dopants": {"Nb": {"effective_coordination_number": 5.32, "oxygen_bond_angstrom": 1.967, "share_of_its_oxygens_on_Si": 0.21, "share_of_its_oxygens_on_Hf": 0.54}, "Sn": {"effective_coordination_number": 4.83, "oxygen_bond_angstrom": 2.014, "share_of_its_oxygens_on_Si": 0.0, "share_of_its_oxygens_on_Hf": 0.44}}, "Si_O_Si_bridges": 44, "oxygens_on_one_Si": 8, "O_O_bonds": 0}, "structure_from_the_learned_potentials": {"cell_angstrom": [10.5, 10.5, 30.0], "elements": "O O O O O Si Si O Si Si Si Si O O O O O O Si O O O Si O Si Si O Si Si O O O O O O Si O O O O Si O O O O Si Si Si O O O Si Si Si O O O O O O O Si O O O Si O O Si Si O O Hf Hf O Hf Hf O Hf O O O O O Hf O O O O Hf O O Hf Hf Hf Hf Hf O Hf O O Hf Hf O O O O O O O O Hf O O Hf O Hf O O O O O Hf O O Hf O O O O O Hf O O O O Hf O Hf O O O Hf O O O O Sn O O O O O Nb O O O Nb O O O Nb O O O Nb O Sn Nb O Nb", "tags": "111000101010110100111100010011000101110011101011010100111101110001110000212121122211121111122121111122212111222222222221211111122122211121121222111111111111111111111111111", "positions_angstrom": [[7.327, 0.609, 10.022], [1.193, 7.819, 9.814], [9.416, 9.677, 10.501], [3.056, 2.138, 5.421], [9.836, 2.84, 7.714], [6.588, 8.017, 8.671], [9.172, 7.291, 12.371], [6.633, 6.939, 7.467], [2.711, 8.235, 9.44], [5.746, 5.693, 6.979], [5.908, 3.631, 11.48], [9.728, 3.36, 6.16], [0.353, 0.56, 12.227], [2.824, 1.17, 11.616], [7.892, 8.933, 8.516], [10.2, 3.944, 13.16], [4.562, 0.267, 6.589], [6.863, 2.815, 7.654], [6.3, 6.789, 11.6], [4.111, 7.099, 18.781], [4.77, 3.425, 12.578], [6.365, 7.375, 10.103], [1.737, 2.535, 6.255], [1.404, 1.349, 7.331], [3.181, 6.99, 6.834], [0.471, 6.398, 10.107], [0.522, 5.616, 8.663], [4.098, 9.515, 7.455], [9.556, 10.118, 12.046], [4.89, 3.216, 15.816], [2.936, 9.624, 8.607], [5.341, 8.984, 8.344], [10.031, 4.957, 6.285], [7.203, 2.676, 11.762], [1.696, 6.51, 6.433], [1.275, 1.401, 11.173], [3.455, 8.414, 10.83], [3.764, 9.688, 13.114], [3.284, 7.019, 8.469], [5.412, 4.876, 8.34], [3.976, 0.766, 12.746], [0.837, 1.052, 9.661], [6.355, 5.181, 11.445], [1.871, 3.975, 7.024], [2.286, 3.729, 12.874], [6.883, 3.196, 6.059], [2.397, 6.886, 14.67], [0.957, 4.111, 12.108], [3.531, 8.483, 6.332], [9.603, 6.343, 13.609], [0.426, 2.668, 5.299], [3.711, 8.235, 12.408], [5.512, 3.273, 8.454], [0.095, 1.511, 8.287], [9.567, 6.763, 10.862], [7.574, 7.342, 12.405], [1.158, 5.469, 11.254], [9.608, 6.666, 17.659], [6.562, 4.777, 5.93], [5.484, 0.735, 12.056], [8.163, 0.34, 12.487], [8.492, 10.197, 9.297], [9.449, 0.382, 8.189], [4.343, 6.039, 6.254], [8.344, 2.953, 5.452], [7.008, 1.068, 11.586], [5.405, 3.029, 10.031], [5.074, 7.374, 12.443], [0.892, 5.282, 7.125], [4.426, 1.811, 6.212], [4.299, 2.592, 7.635], [5.72, 2.302, 5.364], [7.457, 1.806, 24.271], [0.608, 3.065, 20.344], [2.204, 0.662, 24.69], [7.502, 8.223, 20.571], [3.957, 1.812, 24.27], [5.705, 6.973, 20.727], [9.245, 0.105, 18.649], [2.201, 5.916, 24.698], [0.454, 3.066, 22.692], [9.204, 8.355, 24.639], [2.231, 1.347, 17.672], [7.829, 6.121, 15.704], [3.939, 2.994, 20.581], [5.709, 0.662, 24.693], [10.347, 4.133, 16.011], [2.368, 6.999, 20.63], [2.532, 1.666, 20.378], [7.365, 2.999, 20.592], [7.794, 1.468, 19.339], [0.452, 5.591, 22.883], [3.952, 7.066, 24.268], [1.956, 0.009, 19.222], [9.205, 9.723, 23.161], [4.14, 8.57, 17.055], [0.56, 8.04, 17.041], [9.94, 3.605, 18.628], [9.119, 5.426, 19.172], [2.44, 5.286, 14.806], [9.202, 5.914, 24.701], [0.454, 1.808, 24.271], [5.706, 9.727, 23.165], [0.506, 5.789, 19.87], [5.704, 5.918, 24.697], [7.439, 9.544, 18.975], [5.689, 5.559, 17.396], [2.252, 4.207, 21.072], [7.457, 0.34, 22.873], [5.704, 3.104, 24.645], [9.205, 3.1, 24.653], [2.204, 9.729, 23.162], [2.201, 8.357, 24.634], [0.453, 8.317, 22.681], [7.455, 7.063, 24.27], [0.453, 0.344, 22.875], [9.204, 4.473, 23.178], [7.464, 3.063, 22.692], [5.7, 8.358, 24.64], [2.257, 2.874, 15.834], [3.955, 8.318, 22.682], [4.213, 10.437, 16.213], [0.349, 7.815, 20.705], [1.774, 6.447, 17.68], [5.743, 4.296, 21.029], [5.877, 0.401, 19.333], [9.172, 9.392, 21.04], [7.459, 8.312, 22.683], [3.953, 5.59, 22.885], [6.095, 8.517, 16.815], [3.958, 0.344, 22.877], [5.704, 4.478, 23.175], [2.206, 3.103, 24.645], [5.771, 9.532, 21.015], [9.214, 3.928, 21.008], [5.625, 1.768, 20.763], [0.452, 7.065, 24.267], [3.597, 7.53, 15.552], [4.025, 8.27, 20.542], [9.203, 0.657, 24.691], [0.181, 1.136, 19.753], [7.456, 5.59, 22.884], [2.201, 4.476, 23.174], [3.956, 3.066, 22.688], [7.289, 4.379, 19.119], [9.231, 9.164, 16.974], [1.78, 3.727, 18.64], [6.229, 4.819, 15.65], [3.77, 1.648, 14.126], [4.069, 4.559, 19.222], [4.94, 5.276, 14.281], [9.788, 8.722, 12.814], [2.557, 7.366, 13.125], [3.658, 3.846, 14.158], [0.998, 7.515, 15.241], [7.714, 3.812, 14.688], [4.099, 9.775, 19.092], [9.3, 4.753, 14.589], [10.098, 1.351, 17.186], [2.207, 9.438, 20.99], [2.157, 9.16, 17.544], [2.367, 5.651, 19.17], [4.869, 1.749, 18.155], [0.749, 2.928, 11.067], [0.266, 9.081, 19.092], [5.718, 5.638, 19.262], [7.38, 6.888, 18.881], [7.825, 7.67, 17.013], [0.757, 2.827, 17.145], [9.041, 6.839, 20.757], [3.809, 1.683, 16.5]]}, "structure_after_r2SCAN": {"cell_angstrom": [10.5, 10.5, 30.0], "elements": "O O O O O Si Si O Si Si Si Si O O O O O O Si O O O Si O Si Si O Si Si O O O O O O Si O O O O Si O O O O Si Si Si O O O Si Si Si O O O O O O O Si O O O Si O O Si Si O O Hf Hf O Hf Hf O Hf O O O O O Hf O O O O Hf O O Hf Hf Hf Hf Hf O Hf O O Hf Hf O O O O O O O O Hf O O Hf O Hf O O O O O Hf O O Hf O O O O O Hf O O O O Hf O Hf O O O Hf O O O O Sn O O O O O Nb O O O Nb O O O Nb O O O Nb O Sn Nb O Nb", "tags": "111000101010110100111100010011000101110011101011010100111101110001110000212121122211121111122121111122212111222222222221211111122122211121121222111111111111111111111111111", "positions_angstrom": [[7.397, 0.578, 10.027], [1.249, 7.844, 9.84], [9.479, 9.63, 10.489], [3.056, 2.138, 5.421], [9.836, 2.84, 7.714], [6.588, 8.017, 8.671], [9.379, 7.236, 12.434], [6.633, 6.939, 7.467], [2.762, 8.238, 9.444], [5.746, 5.693, 6.979], [6.066, 3.601, 11.432], [9.728, 3.36, 6.16], [0.451, 0.563, 12.195], [2.95, 1.098, 11.614], [7.892, 8.933, 8.516], [10.538, 3.966, 13.09], [4.562, 0.267, 6.589], [6.863, 2.815, 7.654], [6.503, 6.75, 11.599], [4.701, 7.006, 18.761], [5.016, 3.363, 12.608], [6.526, 7.394, 10.13], [1.737, 2.535, 6.255], [1.404, 1.349, 7.331], [3.181, 6.99, 6.834], [0.594, 6.389, 10.094], [0.522, 5.616, 8.663], [4.098, 9.515, 7.455], [9.664, 10.099, 12.019], [5.426, 3.082, 15.761], [2.936, 9.624, 8.607], [5.341, 8.984, 8.344], [10.031, 4.957, 6.285], [7.363, 2.65, 11.695], [1.696, 6.51, 6.433], [1.41, 1.366, 11.143], [3.582, 8.371, 10.802], [3.905, 9.634, 13.094], [3.284, 7.019, 8.469], [5.412, 4.876, 8.34], [4.123, 0.708, 12.723], [0.83, 1.059, 9.671], [6.491, 5.151, 11.386], [1.871, 3.975, 7.024], [2.603, 3.863, 12.875], [6.883, 3.196, 6.059], [2.823, 6.846, 14.668], [1.293, 4.15, 12.038], [3.531, 8.483, 6.332], [9.954, 6.346, 13.665], [0.426, 2.668, 5.299], [3.913, 8.195, 12.361], [5.512, 3.273, 8.454], [0.095, 1.511, 8.287], [9.732, 6.679, 10.938], [7.777, 7.169, 12.494], [1.43, 5.49, 11.162], [10.19, 6.56, 17.582], [6.562, 4.777, 5.93], [5.619, 0.705, 12.042], [8.279, 0.319, 12.49], [8.538, 10.161, 9.294], [9.449, 0.382, 8.189], [4.343, 6.039, 6.254], [8.344, 2.953, 5.452], [7.134, 1.042, 11.576], [5.46, 3.01, 10.033], [5.304, 7.401, 12.428], [0.892, 5.282, 7.125], [4.426, 1.811, 6.212], [4.299, 2.592, 7.635], [5.72, 2.302, 5.364], [8.098, 1.711, 24.243], [1.234, 2.994, 20.322], [2.845, 0.568, 24.663], [8.119, 8.161, 20.536], [4.597, 1.718, 24.243], [6.324, 6.899, 20.689], [9.838, 0.041, 18.636], [2.842, 5.822, 24.671], [1.095, 2.971, 22.664], [9.845, 8.261, 24.612], [2.777, 1.276, 17.622], [8.283, 6.015, 15.713], [4.564, 2.921, 20.558], [6.35, 0.568, 24.666], [10.817, 3.964, 15.964], [2.993, 6.912, 20.615], [3.169, 1.595, 20.335], [8.004, 2.927, 20.557], [8.408, 1.402, 19.316], [1.093, 5.497, 22.856], [4.593, 6.972, 24.24], [2.573, -0.053, 19.192], [9.846, 9.629, 23.134], [4.701, 8.519, 16.973], [1.122, 7.999, 17.055], [10.538, 3.533, 18.618], [9.74, 5.379, 19.13], [2.824, 5.261, 14.912], [9.843, 5.82, 24.673], [1.094, 1.714, 24.244], [6.346, 9.632, 23.138], [1.121, 5.738, 19.837], [6.345, 5.824, 24.67], [8.031, 9.473, 18.948], [6.246, 5.441, 17.377], [2.878, 4.128, 21.047], [8.098, 0.246, 22.845], [6.344, 3.01, 24.618], [9.846, 3.006, 24.626], [2.844, 9.635, 23.134], [2.842, 8.263, 24.606], [1.094, 8.223, 22.653], [8.096, 6.968, 24.243], [1.094, 0.25, 22.848], [9.845, 4.378, 23.151], [8.104, 2.969, 22.664], [6.341, 8.264, 24.612], [2.81, 2.88, 15.85], [4.596, 8.224, 22.654], [4.77, 10.365, 16.131], [0.989, 7.741, 20.679], [2.367, 6.392, 17.651], [6.38, 4.227, 20.997], [6.475, 0.335, 19.295], [9.788, 9.336, 21.02], [8.1, 8.218, 22.656], [4.594, 5.496, 22.857], [6.657, 8.422, 16.803], [4.598, 0.25, 22.85], [6.345, 4.384, 23.148], [2.847, 3.009, 24.618], [6.39, 9.46, 20.991], [9.846, 3.853, 20.99], [6.249, 1.707, 20.717], [1.093, 6.97, 24.24], [4.066, 7.516, 15.477], [4.644, 8.184, 20.499], [9.844, 0.563, 24.664], [0.806, 1.078, 19.726], [8.097, 5.496, 22.856], [2.842, 4.382, 23.147], [4.597, 2.971, 22.661], [7.922, 4.316, 19.098], [9.79, 9.078, 16.99], [2.376, 3.671, 18.609], [6.66, 4.728, 15.584], [3.994, 1.587, 14.113], [4.684, 4.476, 19.21], [5.295, 5.21, 14.313], [9.907, 8.718, 12.817], [2.845, 7.243, 13.1], [3.956, 3.804, 14.173], [1.45, 7.512, 15.246], [8.153, 3.743, 14.645], [4.719, 9.684, 19.058], [9.727, 4.702, 14.586], [10.658, 1.252, 17.175], [2.829, 9.358, 20.96], [2.753, 9.089, 17.548], [2.984, 5.587, 19.122], [5.442, 1.628, 18.098], [1.092, 2.939, 11.043], [0.866, 9.016, 19.083], [6.338, 5.554, 19.231], [7.982, 6.826, 18.836], [8.392, 7.596, 16.962], [1.282, 2.768, 17.13], [9.659, 6.783, 20.713], [4.344, 1.606, 16.442]]}, "run_times": ["melt and quench of 2 cells with the learned potential PET-MAD, 64 runs (171 atoms): 3,361 to 6,929 s each on 4 vCPUs (AMD EPYC, Intel Xeon).", "r²SCAN relaxation, 128 runs (171 atoms): 155 to 892 s each on 16 vCPUs (AMD EPYC, Intel Xeon).", "HSE06 single point, 4 runs (171 atoms): 633 to 824 s each on 16 vCPUs (AMD EPYC, Intel Xeon)."]}